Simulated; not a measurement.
{"formula": "BaV2O6", "space_group": "C222", "property": "vacancy", "of": {"defect": "V vacancy", "site": ["V", "8l", 0.176, 0.4265, 0.2599], "charge": 0}, "method": {"name": "r²SCAN supercell, relaxed in a fixed cell", "program": "dft", "known_error": "In 25 pure metals the vacancy's energy was 0.3 eV from the measured one on average and up to 1.1 eV off, and five vacancies other than O's in compounds with a gap were 0.2 to 1.1 eV too low; no alloy or metallic compound was checked, and of magnetic compounds only two oxides, whose O vacancies were 0.3 and 0.9 eV too high."}, "notes": ["It is in a supercell of 81 atoms that repeats every 11.0 Å.", "In the compound the chemical potential of V is at most its element's, and wherever it is lower, the vacancy costs less by as much.", "Only the neutral defect was calculated, though in a crystal with a gap a charged one may cost less.", "An element's sites are numbered in the order in which the structure lists them.", "The remaining notes are on the crystal's structure and ground state.", "In our tests on thirteen oxides of pentavalent V, the gap in r²SCAN was from 13% narrower than the measured one to 30% wider, and more often wider."], "caution": "The crystal's structure or ground state is in some doubt; see the notes after the results.", "values": {"formation_energy_with_its_atom_put_in_its_element_eV": 11.12, "the_same_with_no_atom_moved_eV": 16.77, "element_as": "bcc V (space group Im-3m)", "change_of_net_moment_muB": 1.0}, "structure": {"cell": {"a": 8.479, "b": 12.667, "c": 7.929}, "sites": [["Ba", "2a", 0, 0, 0], ["Ba", "4h", 0, 0.1638, 0.5], ["V", "4k", 0.25, 0.25, 0.9346], ["V", "8l", 0.176, 0.4265, 0.2599], ["O", "4j", 0, 0.5, 0.2464], ["O", "8l", 0.094, 0.2257, 0.8178], ["O", "8l", 0.1671, 0.001, 0.7005], ["O", "8l", 0.1686, 0.3402, 0.4124], ["O", "8l", 0.2244, 0.3668, 0.0615]], "relaxed_in": "r²SCAN", "starting_structure": "a calculated one from the Materials Project"}, "ground_state": {"method": "r²SCAN", "program": "dft", "energy_above_hull_meV_per_atom": 0, "magnetic_order": "none"}, "notes_on_the_results": {"notes": ["Of the sites that DFT relaxed, the cheapest is V2.", "Relaxing moves the nearest atoms: 4 O by between 0.54 Å inwards and 0.22 Å outwards. That counts only the distance from the site, and the whole move is up to 1.82 Å. The distances that shorten by 0.4 Å or more, to under 3.6 Å, are 1 Ba–V from 3.85 to 3.41 Å, 1 O–O from 2.62 to 1.27 Å, 1 Ba–O from 3.30 to 2.86 Å, 1 O–O from 2.81 to 1.45 Å, 1 O–V from 4.33 to 2.88 Å, 1 O–V from 3.94 to 3.29 Å and 4 more, which may include new bonds.", "The crystal's gap in r²SCAN is 3.14 eV, and the vacancy leaves 2.0 electrons in it, about 0.6 eV above the valence band, and 1.0 empty states in it, about 2.1 eV above the valence band. Further filled levels lie up to about 0.2 eV above the valence band.", "A learned potential (PET-OMat) gave DFT its first guesses. It also pushed the atoms around this vacancy to look for other minima, and the lowest that it reached in that way led DFT to the same energy as another starting structure. From the undistorted crystal, DFT reached the same energy. 12 further starting structures for DFT had a new bond or two between the vacancy's anions. Those gave no clearly lower form. Also relaxed: V1 from the undistorted crystal, 0.26 eV higher (its largest move is O's 1.65 Å, its shortest new contact is O–O at 1.22 Å and its highest filled level lies about 0.6 eV above the valence band); V1 from its first guess, 0.29 eV higher (its largest move is O's 1.68 Å, its shortest new contact is O–O at 1.23 Å and its highest filled level lies about 0.7 eV above the valence band); V2 from a starting structure with bonded anions, 0.51 eV higher (its largest move is O's 2.49 Å, its shortest new contact is O–O at 1.30 Å and its highest filled level lies about 1.5 eV above the valence band); V2 from a starting structure with bonded anions, 0.58 eV higher; V1 from a starting structure with bonded anions, 0.70 eV higher; V2 from a starting structure with bonded anions, 0.81 eV higher; V1 from a starting structure with bonded anions, 1.18 eV higher; V1 from a starting structure with bonded anions, 1.25 eV higher; V2 from a starting structure with bonded anions, 1.57 eV higher.", "The remaining notes are on the crystal's structure and ground state.", "Only estimates put some other structures of this formula higher, so one may still be lower. They rest partly on a stored DFT result in the DFT code's r²SCAN+rVV10, shifted by a fit to the scale of the DFT code's r²SCAN, and partly on a structure that a learned potential relaxed, and DFT didn't."]}, "run_times": {"this_property": ["The learned potential PET-OMat, relaxations of a supercell with a vacancy (80 atoms, 2 defect positions): 5.6 min on 16 vCPUs (AMD EPYC).", "r²SCAN relaxation in a fixed cell, 35 runs (9 k-points): from 49 s (81 atoms, 7 steps) to 6.1 min (80 atoms, spin-polarised, 14 steps) on 16 vCPUs (AMD EPYC), summing to 1.7 h.", "r²SCAN single point, 38 runs: from 47 s (80 atoms, 9 k-points, spin-polarised) to 3.5 min (80 atoms, 18 k-points, spin-polarised) on 16 vCPUs, summing to 45 min.", "r²SCAN single point, 2 runs (27 atoms): 26 s (27 k-points) and 50 s (54 k-points) on 4 vCPUs (AMD EPYC).", "Together these used 40 vCPU-hours.", "Its runs, timed or not, include those on the perfect crystal, but not any shared ones behind its element's energy."]}}